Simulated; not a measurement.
{"formula": "LiBaP", "space_group": "P6_3/mmc", "property": "dielectric response", "method": {"name": "r²SCAN perturbation theory for the field, and r²SCAN+rVV10 finite displacements for the vibrations, at 0 K", "program": "dft", "known_error": "In our tests against measurements, in r²SCAN, electronic permittivities of main-group and closed-shell compounds were typically 4% too high (65 crystals), and static ones from 20 to 40 were 16% off (20, mostly measured at room temperature)."}, "notes": ["In our tests on crystals that have gaps under 1.5 eV and no Pb or Bi, the electronic permittivity was up to 40% off.", "The indices and the reflectance, at normal incidence, hold well below the gap and above the vibrations, and the polarisability is by Clausius and Mossotti's relation. A single permittivity is a mean over directions, and the single index and the reflectance follow from the mean electronic permittivity. The principal indices are listed lowest first, and the birefringence is their spread.", "Tensors have x along a and y in the plane of a and b, and a Born tensor is that of the atom at its site's listed position, with a row for each direction of the field.", "The listed frequencies are harmonic, at Γ and transverse, with each degenerate set given once. Stability away from Γ wasn't calculated.", "The remaining notes are on the crystal's structure and ground state.", "The gap in r²SCAN+rVV10 is typically 20 to 30% too narrow, by our tests."], "caution": "Some of these results are doubtful; see the notes after them.", "values": {"static_permittivity": 23.4, "electronic_permittivity": 7.47, "ionic_permittivity": 15.9, "refractive_index": 2.73, "principal_refractive_indices": [2.66, 2.66, 2.871], "birefringence": 0.211, "reflectance_below_the_gap": 0.215, "electronic_polarisability_Å3_per_formula_unit": 12.4, "static_permittivity_tensor": [[17.4, 0, 0], [0, 17.4, 0], [0, 0, 35.3]], "electronic_permittivity_tensor": [[7.08, 0, 0], [0, 7.08, 0], [0, 0, 8.24]], "born_charges_e": [{"site": "Li", "mean": 0.88, "tensor": [[0.95, 0, 0], [0, 0.95, 0], [0, 0, 0.76]]}, {"site": "Ba", "mean": 2.64, "tensor": [[2.45, 0, 0], [0, 2.45, 0], [0, 0, 3.02]]}, {"site": "P", "mean": -3.53, "tensor": [[-3.4, 0, 0], [0, -3.4, 0], [0, 0, -3.78]]}], "infrared_active_frequencies_cm-1": [114, 139, 292, 357], "permittivity_that_each_adds": [8.83, 5.96, 0.2, 0.94], "other_optical_frequencies_cm-1": [64, 127, 149, 182, 309, 357], "highest_polar_longitudinal_frequency_cm-1": 398}, "structure": {"cell": {"a": 4.501, "c": 8.673}, "sites": [["Li", "2c", "1/3", "2/3", 0.25], ["Ba", "2a", 0, 0, 0], ["P", "2d", "1/3", "2/3", 0.75]], "relaxed_in": "r²SCAN+rVV10", "starting_structure": "a calculated one from the Materials Project"}, "ground_state": {"method": "r²SCAN+rVV10", "program": "dft", "energy_above_hull_meV_per_atom": 0, "magnetic_order": "none"}, "notes_on_the_results": {"notes": ["The least direct gap is only 1.34 eV in r²SCAN+rVV10, whose gaps are usually too narrow, so the electronic permittivity and the figures that grow with it may be too large. In our tests r²SCAN's ε∞ was 7% above measurement in GaAs, but 29% in Cu₂O, whose band edge has d states.", "Of the 15.9 that the ions add to the mean permittivity, 8.83 comes from the vibration at 114 cm⁻¹ (kinetic energy 82% P and 18% Ba) and 5.96 from that at 139 cm⁻¹ (72% P and 21% Ba). The polar vibrations' mean frequency, weighted by what each adds and taken over inverse squares, is 126 cm⁻¹.", "The lowest optical vibration's kinetic energy is 100% Ba, and the highest one's 89% Li and 11% P.", "The structure's symmetry forbids piezoelectricity."]}, "run_times": {"this_property": ["r²SCAN+rVV10 finite-difference Γ-point phonons with their ground state (6 atoms, 196 k-points): 25 s on 16 vCPUs (AMD EPYC).", "r²SCAN DFPT permittivity and Born charges with their ground state (6 atoms, 196 k-points, further k-points of its own for the field's response): 26 s on 4 vCPUs (AMD EPYC).", "Together these used 8.4 vCPU-minutes."]}}